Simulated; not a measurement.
{"formula": "Sc3S4", "space_group": "Cmmm", "property": "Bader charges", "method": {"name": "r²SCAN, with Bader's analysis of the density", "program": "our DFT code", "known_error": "In our tests on over 100 crystals, our DFT code's and VASP's mean charges of an element differed by 0.01 e in the median, and by about 0.3 e at most, in perchlorates, where our DFT code's match a calculation with all the electrons."}, "notes": ["Sites are numbered by element in the order of the structure's list, and are given only where an element's atoms differ by 0.05 e or more.", "A Bader charge is not an oxidation state: in a salt it's usually smaller, and in an alloy it also counts how the atoms share the space.", "Our own script averages the atoms' charges, and gives any maximum of the density on a bond between two like atoms of a non-metal or metalloid to those atoms.", "Electrons between the atoms, as in an electride, count as an atom's unless the density has a maximum there."], "values": {"mean_charges_e": {"Sc": 1.79, "S": -1.34}, "charges_of_unlike_sites_e": {"S1": -1.29, "S2": -1.4}, "mean_basin_volumes_Å3": {"Sc": 10.2, "S": 27.2}}, "structure": {"cell": {"a": 7.402, "b": 10.25, "c": 3.679}, "sites": [["Sc", "2a", 0, 0, 0], ["Sc", "4f", 0.25, 0.25, 0.5], ["S", "4h", 0.2425, 0, 0.5], ["S", "4i", 0, 0.2527, 0]], "relaxed_in": "r²SCAN", "starting_structure": "a calculated one from the Alexandria database"}, "ground_state": {"method": "r²SCAN", "program": "our DFT code", "energy_above_hull_meV_per_atom": 6, "magnetic_order": "none"}, "notes_on_the_results": {"notes": ["The remaining notes are on the crystal's structure and ground state.", "The crystal lies 6 meV per atom above another structure of this formula, one built by analogy with a form of Sc₃Se₂S₂, in space group C2/m."]}, "run_times": {"this_property": ["Our DFT code, r²SCAN single point with Bader charges (7 atoms, 660 k-points): 20 s on 4 vCPUs (AMD EPYC)."]}}